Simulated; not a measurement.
{"film": "amorphous In–Zn oxide (In:Zn = 1:1)", "defect": "one N in place of an O", "series": "N atoms in place of O in amorphous In–Zn oxide (In:Zn = 1:1), from site to site", "method": "Plane-wave PAW DFT in our DFT code, at the one k-point (¼, ¼, ¼) and at the film's own fixed lattice. r²SCAN found the structures, with the middle of a smooth cutoff at 330 eV in the searches and then at 540 eV. HSE06, DD-PBE0 and HISS are single points at those structures, at 510 eV. DD-PBE0 has 1/ε∞ = 0.248 of exact exchange, by the film's calculated ε∞, and HISS is a double range-separated hybrid. An even number of electrons was relaxed without spin, and then tested for a lower magnetic state in r²SCAN, but not in the hybrids. \"HSE06, relaxed\" is no single point, but has each structure converged again in HSE06. At each charge DFT relaxed starting structures about the site. Where a first round of those gave a form of the wanted sort, with an even number of electrons, a learned potential proposed more. The lowest form of that sort was taken, which needn't be the lowest in the cell. Where hops were searched, it then settled, step by step, into any lower minimum that it reaches with its charge kept, either over less than 0.2 eV or, if that minimum is no hop away, by a way no higher than its lowest hop. The film wasn't annealed about it. At −1 it's the ion N³⁻ at the chosen O's site, or within 2.5 Å of it. At 0 that N has one hole, and at +1 it's bonded to a neighbouring O, wherever the two then lie. A lone N with two holes, or one that is bonded to several O, wasn't searched. A single hole counts as trapped if two atoms have at least 0.45 of its spin in r²SCAN, by Hirshfeld's moments. r²SCAN tends to spread a hole, and to distort the film too little about it. It may find none where a hybrid would, and the hybrids' single points may bind one too weakly. That, or a missed form, would make the correlation energy U too low. A formation energy has the Fermi level at the same method's conduction edge, counts N from ½N₂ and O from ½O₂ at rest, and has Kumagai and Oba's correction for a charge's images. A level (q/q′) is the Fermi level at which those charges' lowest forms tie. Unless they say otherwise, levels are counted from the same method's conduction edge in the perfect cell, with its atoms at rest, so a positive one is in the band. The valence edge is that cell's highest filled level, and a level under it means that the holes would rather be in the band. Two charges' forms may lie at different places, and what is calculated from both then includes the energy of that move. The edges are from a 2×2×2 mesh through Γ. Electrons that spread over more than a quarter of the atoms are the band's, and give no value. Atoms' charges and spins, lengths and harmonic wavenumbers are r²SCAN's, the last with all but the defect's own atoms held. A free energy adds the ideal gases, those atoms' modes and an O₂'s spin states, less the chosen O's three modes for each O of the film that those atoms include or replace, and no other change in the film's vibrations or edges. To see whether the glass itself had relaxed, each of r²SCAN's forms was undone and relaxed, which can miss a gain. A form one hop away wasn't, and may include one. It's the end of a hop that was recorded, and others may end lower. In, Ga and Zn count as bonded to O, F or N within 2.65, 2.35 and 2.5 Å, and to Cl within 0.35 more. Two anions are bonded within 2.1 Å, or 2.3 with Cl. A metal's count of O leaves out an added O₂. Its bond to O is broken or made if it passes that length by 0.15 Å on both sides. Coordinates are in Å from the middle of the defect's anions, or from the O that has most of a lone hole, as are a form's distances to the chosen site and to other forms. The film's change leaves out any atom that is added or taken out, with its bonds.", "film's_making": "The film is modelled by 7 cubic, periodic and stoichiometric cells of 162 atoms, with no surface and no hydrogen of their own. A learned potential cooled each from a melt, at 10 K/ps from 1,900 to 700 K, at no pressure. 5 more of this film's cells were dropped for beginning to crystallise. r²SCAN relaxed the cells to zero pressure, though a cube keeps a shear stress of about 1 GPa, and aged them: it put a vacancy (neutral, and +2) or a proton at each O, or a hydride beside each metal atom, relaxed, undid that and relaxed again, and kept any form that was over 0.04 eV lower with no O–O or metal–metal bond. A wider search can still find lower ones. A sputtered or ALD film isn't made so, and its structure may differ.", "known_errors": "At 30 sites of ten such defects in three compositions, r²SCAN's search was repeated with up to twice the starts and other random shakes. Of their 55 forms, 51 kept their energy within 0.05 eV. The other four differed by 0.3 to 0.5 eV (20 to 35% of r²SCAN's mean gap), two each way, so a search can miss a lower form. In cells four times as large, relaxed again in r²SCAN at the lower cutoff and with no new search, 55 formation energies moved by 0.13 eV, and 39 levels by 0.12 (root mean squares; both about 9% of that gap). Those of charged added O, of two holes and of two trapped electrons moved by up to 0.5. At the same structures, 16 r²SCAN levels differed in VASP by 0.04 eV, and 47 formation energies by 0.08 (root mean squares; 3 and 6% of that gap). From each method's conduction edge, 27 two-electron levels of added O, and of N, F or Cl in an O's place, lay on average 0.60 eV higher in r²SCAN than in the RPA with G₀W₀'s edge, and 0.42 higher in HSE06 (20 and 14% of G₀W₀'s gap). DD-PBE0's and HISS's differed from the RPA's by 2 and 4% of it (root mean squares).", "lab_check": "No energy or level of this defect in an amorphous film was compared with a measurement, so those and their trends with composition are unchecked. In crystals, the enthalpies of making Zn₃N₂, GaN and InN from their metals' oxides and N₂, with O₂ given off, were compared with measured ones, at 298 K and with r²SCAN's harmonic modes. HSE06's were 8% too low (0.39 eV for each N; a root mean square), which misses our bar of 0.2 eV, DD-PBE0's 8%, r²SCAN's 6% and HISS's 3%. HSE06's changes between metals were off by 22% of the measured changes, within our bar of 50%. In crystalline ZnO, the (0/−1) level's depth under the conduction edge was compared with a measured optical threshold. HSE06's was 45% too shallow (0.95 eV), which misses our bar of 0.3 eV, r²SCAN's 72%, DD-PBE0's 30% and HISS's 27%, though a threshold can overstate a level's depth. There HSE06 puts most of the neutral form's hole on N, as is observed. The level's change between oxides is unchecked. HSE06's gap of amorphous InGaZnO₄ is 21% under measured ones, and DD-PBE0's and HISS's are 8 to 9% over.", "cell": {"atoms": "In36 Zn36 O90", "side_Å": 12.77, "film's_density_g/cm³": 6.32}, "site": "cell 2, site 135 (In4), an O that was chosen at random, apart from its cell's others", "that_O_in_the_perfect_film": {"its_metals_(and_how_many_O_each_has)": "In at 2.10 Å (5 O), In at 2.14 Å (6 O), In at 2.17 Å (5 O), In at 2.18 Å (5 O)", "Bader_charge_e": -1.28, "electron's_potential_energy_over_the_mean_at_O_eV": -0.31, "atoms_within_3.5_Å_of_it_xyz": "O 0.00 0.00 0.00; In 2.00 0.57 0.30; In -0.36 -1.50 1.48; In -1.03 1.89 -0.26; In -0.40 -0.93 -1.93; O 1.98 -1.62 0.81; O -1.27 -2.31 -0.50; O -1.35 0.94 -2.19; O 0.97 2.60 -0.26; O -1.79 1.53 1.61; O 1.40 -1.90 -2.31; O 2.48 0.91 2.22; O 0.34 -0.78 3.37; O 3.06 0.86 -1.45"}, "cell's_gap_eV": {"r²SCAN": 0.89, "HSE06": 2.0, "DD-PBE0": 2.66, "HISS": 2.88, "HSE06, relaxed": 2.04}, "calculated_static_permittivity_in_the_correction": 14.6, "charges": [{"charge": "+1", "starting_structures": "33", "it_is": "N bonded to an O", "bonds": ["O–N at 1.494 Å"], "its_anions": [{"atom": "O", "its_metals_(and_how_many_O_each_has)": "In at 2.21 Å (5 O), In at 2.23 Å (5 O)", "Bader_charge_e": -0.87}, {"atom": "N", "its_metals_(and_how_many_O_each_has)": "In at 2.14 Å (4 O), In at 2.32 Å (4 O), In at 2.37 Å (4 O)", "Bader_charge_e": -0.83}], "from_the_chosen_site_Å": 1.37, "film's_change": {"furthest_move": "O by 1.79 Å", "move_over_0.5_Å": "10 O, 2 In and 4 Zn", "bonds_broken": "6 In–O and 6 Zn–O", "bonds_made": "5 In–O and 4 Zn–O"}, "atoms_within_3.5_Å_xyz": "O 0.61 0.23 0.36; N -0.61 -0.23 -0.36; In -1.61 -1.61 0.93; In -1.94 1.60 -0.89; In 2.67 -0.15 -0.33; In 0.97 1.88 1.82; O -0.21 2.68 -1.21; In -1.24 -1.15 -2.45; O -0.74 -1.04 2.82; O 2.25 0.74 -2.20; O -2.97 1.28 0.87; O 2.52 -2.20 -0.75", "its_own_atoms'_wavenumbers_cm⁻¹": [765, 532, 457, 347, 326, 231], "highest_filled_Kohn–Sham_level,_where_it's_over_the_valence_edge_and_lies_at_the_defect,_from_the_conduction_edge_eV": {"r²SCAN": -0.52, "HSE06": -1.38, "DD-PBE0": -2.05, "HISS": -2.17, "HSE06, relaxed": -1.36}, "formation_energy_eV": {"r²SCAN": 4.87, "HSE06": 4.98, "DD-PBE0": 5.29, "HISS": 5.61, "HSE06, relaxed": 5.03}, "of_which_the_images'_correction_in_r²SCAN_eV": 0.08, "to_add_for_a_free_energy_eV": {"against": "1 bar of N₂ and 0.2 bar of O₂"}}, {"charge": "0", "starting_structures": "8, of which 1 shared their charge with a band, or had no bond to hold it", "its_anions": [{"atom": "N", "its_metals_(and_how_many_O_each_has)": "In at 2.10 Å (3 O), In at 2.16 Å (4 O), In at 2.19 Å (5 O), In at 2.40 Å (4 O)", "Bader_charge_e": -1.19, "spin": 0.63}], "atoms_with_at_least_0.1_of_the_hole's_spin": [{"atom": "N", "its_metals_(and_how_many_O_each_has)": "In at 2.10 Å (3 O), In at 2.16 Å (4 O), In at 2.19 Å (5 O), In at 2.40 Å (4 O)", "Bader_charge_e": -1.19, "spin": 0.63, "is_the_defect's_own_atom": true}, {"atom": "O", "its_metals_(and_how_many_O_each_has)": "Zn at 1.90 Å (4 O), Zn at 1.91 Å (4 O), In at 2.23 Å (4 O)", "Bader_charge_e": -1.25, "spin": 0.1, "from_the_first_Å": 2.59, "is_the_defect's_own_atom": false}], "from_the_chosen_site_Å": 0.25, "film's_change": {"furthest_move": "O by 0.82 Å", "move_over_0.5_Å": "2 O and 2 Zn", "bonds_broken": "1 In–O and 2 Zn–O", "bonds_made": "1 In–O and 1 Zn–O"}, "atoms_within_3.5_Å_xyz": "N 0.00 0.00 0.00; In -0.40 -1.10 1.74; In 1.98 0.84 0.27; In -0.33 -0.66 -2.07; In -1.08 2.11 -0.36; O 2.09 -1.34 0.74; O -1.69 1.68 1.55; O -1.41 1.16 -2.23; O 0.92 2.81 -0.32; O -1.63 -2.21 -1.24; O 1.48 -1.65 -2.39; Zn 2.00 -2.51 -0.75", "formation_energy_eV": {"r²SCAN": 4.96, "HSE06": 5.02, "DD-PBE0": 5.03, "HISS": 5.15, "HSE06, relaxed": 5.0}}, {"charge": "−1", "starting_structures": "25", "it_is": "a nitride ion", "its_anions": [{"atom": "N", "its_metals_(and_how_many_O_each_has)": "In at 2.09 Å (4 O), In at 2.13 Å (4 O), In at 2.14 Å (4 O), In at 2.16 Å (4 O)", "Bader_charge_e": -1.5}], "from_the_chosen_site_Å": 0.17, "film's_change": {"furthest_move": "O by 0.83 Å", "move_over_0.5_Å": "2 O and 1 Zn", "bonds_broken": "1 In–O and 2 Zn–O", "bonds_made": "1 In–O and 2 Zn–O"}, "atoms_within_3.5_Å_xyz": "N 0.00 0.00 0.00; In -0.23 -1.23 1.67; In 2.00 0.65 0.29; In -0.21 -0.76 -1.99; In -0.97 1.91 -0.29; O 2.20 -1.52 0.83; O -1.27 1.08 -2.30; O 1.01 2.77 -0.28; O -1.78 1.77 1.61; O -1.51 -2.35 -1.22; O 1.61 -1.77 -2.36; Zn 2.10 -2.62 -0.71", "its_own_atoms'_wavenumbers_cm⁻¹": [650, 544, 506], "highest_filled_Kohn–Sham_level,_where_it's_over_the_valence_edge_and_lies_at_the_defect,_from_the_conduction_edge_eV": {"HSE06": -1.62, "DD-PBE0": -2.28, "HISS": -2.4, "HSE06, relaxed": -1.69}, "formation_energy_eV": {"r²SCAN": 4.35, "HSE06": 4.06, "DD-PBE0": 3.78, "HISS": 3.85, "HSE06, relaxed": 4.03}, "of_which_the_images'_correction_in_r²SCAN_eV": 0.1, "to_add_for_a_free_energy_eV": {"against": "1 bar of N₂ and 0.2 bar of O₂", "100 °C": -0.06}}], "between_the_charges'_forms_in_r²SCAN_Å": {"+1 and 0": 1.4, "+1 and −1": 1.5, "0 and −1": 0.2}, "levels_from_the_conduction_edge_eV": {"(+1/−1)": {"r²SCAN": -0.26, "HSE06": -0.46, "DD-PBE0": -0.75, "HISS": -0.88, "HSE06, relaxed": -0.5}, "(+1/0)": {"r²SCAN": 0.09, "HSE06": 0.04, "DD-PBE0": -0.26, "HISS": -0.46, "HSE06, relaxed": -0.03}, "(0/−1)": {"r²SCAN": -0.61, "HSE06": -0.95, "DD-PBE0": -1.25, "HISS": -1.3, "HSE06, relaxed": -0.97}}, "those_levels_over_the_valence_edge_eV": {"(+1/−1)": {"r²SCAN": 0.63, "HSE06": 1.54, "DD-PBE0": 1.91, "HISS": 2.01, "HSE06, relaxed": 1.54}, "(+1/0)": {"r²SCAN": 0.98, "HSE06": 2.04, "DD-PBE0": 2.41, "HISS": 2.43, "HSE06, relaxed": 2.02}, "(0/−1)": {"r²SCAN": 0.28, "HSE06": 1.04, "DD-PBE0": 1.42, "HISS": 1.59, "HSE06, relaxed": 1.07}}, "correlation_energy_U,_the_second_electron's_level_less_the_first's_eV": {"r²SCAN": -0.7, "HSE06": -0.99, "DD-PBE0": -0.99, "HISS": -0.84, "HSE06, relaxed": -0.95}, "stablest_of_these_charges_at_the_conduction_edge,_before_any_hop": {"r²SCAN": "−1", "HSE06": "−1", "DD-PBE0": "−1", "HISS": "−1", "HSE06, relaxed": "−1"}, "those_methods_agree_on_it": true, "formation_energy_of_this_site's_bare_vacancy,_before_any_settling_elsewhere,_by_charge_eV": {"+2": {"r²SCAN": 2.48, "HSE06": 2.63, "DD-PBE0": 3.24, "HISS": 3.68, "HSE06, relaxed": 2.72}, "0": {"r²SCAN": 3.44, "HSE06": 3.28, "DD-PBE0": 3.33, "HISS": 3.95, "HSE06, relaxed": 3.25}}, "energy_of_filling_it_from_½N₂,_with_electrons_at_the_conduction_edge_eV": {"from charge 0 to −1": {"r²SCAN": 0.9, "HSE06": 0.79, "DD-PBE0": 0.46, "HISS": -0.1, "HSE06, relaxed": 0.78}, "from charge +2 to −1": {"r²SCAN": 1.87, "HSE06": 1.43, "DD-PBE0": 0.55, "HISS": 0.17, "HSE06, relaxed": 1.3}}, "note_on_the_runs": "A run of rough relaxations has up to four, with the time of all and the steps of the longest.", "run_times": ["rough r²SCAN relaxations of a search, in our DFT code, 39 runs (162 atoms): 89 to 1,732 s each on 4 vCPUs (AMD EPYC, Intel Xeon).", "relaxations with a learned potential, and not DFT, 2 runs (162 atoms): 6 to 7 s each on one shared H100.", "r²SCAN relaxation and single point, in our DFT code, 7 runs (162 atoms): 249 to 539 s each on 8 vCPUs (AMD EPYC, AMD EPYC 9755).", "single points in HSE06, DD-PBE0, HISS, with the search for lower states, in our DFT code, 3 runs (162 atoms): 38 to 99 s each on one H100.", "HSE06 relaxation and single point, in our DFT code, 3 runs (162 atoms): 22 to 46 s each on one H100.", "r²SCAN force constants by finite differences, in our DFT code, 3 runs (162 atoms): 191 to 663 s each on 8 vCPUs (AMD EPYC, AMD EPYC 9755).", "the molecule N₂ in each method, with its modes, in our DFT code (2 atoms): 198 s on 8 vCPUs (Intel Xeon).", "the molecule O₂ in each method, in our DFT code (2 atoms): 44 s on one H200.", "rough r²SCAN relaxations of a search, in our DFT code (162 atoms): 50 s on 8 vCPUs (AMD EPYC).", "single points in HSE06, DD-PBE0, HISS, with the search for lower states, in our DFT code (162 atoms): 70 s on one H200.", "HSE06 relaxation and single point, in our DFT code (162 atoms): 29 s on one H200.", "single points in r²SCAN, HSE06, DD-PBE0, HISS, with the search for lower states, in our DFT code (162 atoms): 122 s on one H200.", "single points in HSE06, with the search for lower states, in our DFT code (162 atoms): 38 s on one H200."]}